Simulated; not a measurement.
{"formula": "CsSnBr3", "space_group": "Pm-3m", "property": "Bader charges", "method": {"name": "r²SCAN+rVV10, with Bader's analysis of the density", "program": "our DFT code", "known_error": "In our tests on over 100 crystals, our DFT code's and VASP's mean charges of an element differed by 0.01 e in the median, and by about 0.3 e at most, in perchlorates, where our DFT code's match a calculation with all the electrons."}, "notes": ["A Bader charge is not an oxidation state: in a salt it's usually smaller, and in an alloy it also counts how the atoms share the space.", "Our own script averages the atoms' charges, and gives any maximum of the density on a bond between two like atoms of a non-metal or metalloid to those atoms.", "The values leave out spin–orbit coupling.", "The remaining notes are on the crystal's structure and ground state.", "A real form can lie above another if it is made at high pressure or temperature. DFT can also misrank two forms, as r²SCAN puts rutile above anatase, and hcp Co above bcc.", "The ground state's two gaps alone don't show whether spin–orbit coupling has inverted the bands.", "With spin–orbit coupling a gap in r²SCAN+rVV10 is usually too narrow, unless the bands are inverted, so it needn't be nearer the real one than the gap without."], "caution": "The crystal's structure or ground state is in some doubt; see the notes after the results.", "structure": {"cell": {"a": 5.773}, "sites": [["Cs", "1a", 0, 0, 0], ["Sn", "1b", 0.5, 0.5, 0.5], ["Br", "3c", 0, 0.5, 0.5]], "relaxed_in": "r²SCAN+rVV10", "starting_structure": "a calculated one from the Materials Project"}, "values": {"mean_charges_e": {"Cs": 0.89, "Sn": 1.18, "Br": -0.69}, "mean_basin_volumes_Å3": {"Cs": 43.7, "Sn": 21.8, "Br": 41.8}}, "ground_state": {"method": "r²SCAN+rVV10", "program": "our DFT code", "energy_above_hull_meV_per_atom": 6, "magnetic_order": "none"}, "notes_on_the_results": {"notes": ["The remaining notes are on the crystal's structure and ground state.", "Another structure of this formula, one from the Materials Project in space group Pnma, lies 6 meV per atom below the crystal.", "In r²SCAN+rVV10, a gap as narrow as this crystal's is often half the real one, or less."]}, "run_times": {"this_property": ["Our DFT code, r²SCAN+rVV10 single point with Bader charges (5 atoms, 256 k-points): 9 s on 4 vCPUs (AMD EPYC)."]}}